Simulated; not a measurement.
{"step": "NHN* → N2* + H*", "face": "TiN(100)", "about": "Part of a network of reactions for the thermal atomic layer deposition of TiN on itself. The slab was cut from the crystal at rev-vdW-DF2's lattice (a = 4.230 Å), and is 6.4 Å thick, with its lowest 50% of atoms held and N and Ti outermost. In rev-vdW-DF2 it had the lowest surface energy of 6 endings with the film's own formula, of 6 low-index faces that aren't polar, each in its smallest cell. In rev-vdW-DF2's tests of this slab with Cl, CO and an adatom, a finer k-mesh than the energies' moved an energy of adsorption by up to 0.03 eV (1.4%), a wider cell (where the site was the same) by 0.010 eV (0.5%), and more held layers by 0.12 eV (6.2%), where the percentages are of those energies' mean size. Its low work function can bring the program's warning of density in the vacuum, but 7.5 Å more vacuum moved the energies of NH₃, NH₂ and Br by under 0.001 eV (0.1% of their binding). Vibrations are taken on a rigid slab, so by the reduced mass the stretch of a bond to one of its N, other than H's, can be a quarter or more too low.", "method": "Plane-wave PAW DFT in our DFT code. rev-vdW-DF2 made the structures and vibrations, from starts that learned potentials proposed, and r²SCAN+rVV10, optB88-vdW and RPBE are single points on those structures. optB88-vdW is close kin to rev-vdW-DF2, so their agreement shows little, and RPBE has no dispersion, so it binds large fragments too weakly. A star marks what is adsorbed. Each fragment is alone in its cell on a clean face, where a film that grows is crowded and rough. Energies are electronic, with no zero-point energy unless they say so. The slab is Ti48N48, with its lowest 48 atoms held, in a cell of 1.07 nm² by 22.5 Å, with a dipole correction. Its k-mesh is 2×2 shifted for structures and 3×3 for energies, which are extrapolated from a Gaussian smearing of 0.2 eV. Each energy had a search for lower electronic states. rev-vdW-DF2's also tested for a magnet, and the other methods have spin only where it found one. Wavenumbers are with the slab held still, so by the reduced mass the stretch of a bond to one of its atoms is too low, by up to about half where that atom is much the lighter. Reactants and products are each at their lowest found, and apart, from runs that aren't among those timed here. Atoms count as bonded within 1.22 times the sum of their covalent radii plus 0.1 Å, and hollows of different stacking aren't told apart.", "search": "The learned potential PET-MAD began 18 scans and 40 guesses with the bonds half made, and refined the lowest, which it also tried at 24 other places. Another learned potential climbed from 32 copies of the lowest tops. DFT tried 3 of the lowest paths, and a lower one may exist. Moves between sites and conformers are taken to be faster than the step. One calculator jumped between all these structures, which is the likely cause of any warning on its trajectory's energy.", "known_errors": ["Against 15 barriers of small molecules on Ru, Rh, Ir and NiAl, derived from measurements (three are those of functionals that match molecular beams, one of them RPBE), the mean absolute error was 0.41 eV (46% of the mean size) in rev-vdW-DF2, 0.50 (55%) in r²SCAN+rVV10, 0.35 (39%) in optB88-vdW and 0.16 (18%) in RPBE. On average rev-vdW-DF2 put the 7 from the gas 0.56 eV (77%) too low, the 5 splittings on the surface 0.29 eV (31%) too low and the 3 recombinations 0.28 eV (22%) too high. In rev-vdW-DF2, 29 differences between them of over 0.2 eV (0.87 on average) were 58% off, and 86% had the right sign. So rev-vdW-DF2 missed our pass mark (0.2 eV and 25%, with differences under 50% off and 85% right in sign). RPBE met it. Trends between faces are barely tested. No measured case had a halogen, a precursor or a large ligand, or was on Mo or a silicide.", "A random 162 steps were searched again on PET-MAD alone, about three times as hard and from another seed. In rev-vdW-DF2 its top was over 0.1 eV lower (about 14% of a typical barrier) in 24, and that much higher in 11. Only 10 of the lower ones were converged saddles that lead to the products, and those were at most 0.5 eV lower.", "As a test of the program alone, VASP made r²SCAN+rVV10 single points on the same structures for 1099 steps of smaller fragments without spin. Its barriers differed from our DFT code's by a mean 0.004 eV (0.6% of their mean size), and by at most 0.03."], "outcome": "The top is a saddle that was converged on DFT's forces, with a negative curvature along its mode. DFT relaxations from its two sides gave the structures before and after it. Those could stop at 0.05 eV/Å, so either may be a shelf and no true minimum. The saddle's mode hardly changes the reacting N–H distance, so it's mainly another motion, such as a turn, a slide or an approach to the slab.", "top_above_the_reactants_eV": {"rev-vdW-DF2": 0.59, "r²SCAN+rVV10": 0.68, "optB88-vdW": 0.61, "RPBE": 0.45, "range": "0.23 eV, 39% of their mean size (0.09 eV without RPBE)"}, "reaction_energy_eV": {"rev-vdW-DF2": -0.43, "r²SCAN+rVV10": -0.47, "optB88-vdW": -0.49, "RPBE": -0.68, "range": "0.25 eV, 48% of their mean size (0.06 eV without RPBE)", "signs": "agree"}, "rates": {"about": "By transition-state theory, at kT/h over the highest in free energy of the top and the two sides, with no tunnelling, diffusion or count of equivalent paths. Where two fragments meet, a constant is per site, and is to be multiplied by both coverages. The adsorbate's atoms vibrate harmonically on a rigid slab, with imaginary modes and those under 50 cm⁻¹ raised to that, which understates the entropy of what is loosely bound.", "°C": [200, 300, 400], "forward": {"rev-vdW-DF2_zero_point_change_to_the_top_eV": -0.09, "rev-vdW-DF2_prefactor_over_the_top_at_300_°C_per_s": "2.3e+13", "log10_rate_constant_per_s": {"rev-vdW-DF2": [8.0, 9.0, 9.7], "r²SCAN+rVV10": [7.0, 8.1, 9.0], "optB88-vdW": [7.8, 8.8, 9.5], "RPBE": [9.4, 10.2, 10.7], "range": [2.4, 2.1, 1.7], "range_without_RPBE": [1.0, 0.9, 0.7]}}, "backward": {"rev-vdW-DF2_zero_point_change_to_the_top_eV": 0.06, "rev-vdW-DF2_prefactor_over_the_top_at_300_°C_per_s": "7.7e+11", "log10_rate_constant_per_s": {"rev-vdW-DF2": [0.4, 2.4, 3.8], "r²SCAN+rVV10": [-1.0, 1.3, 2.8], "optB88-vdW": [-0.4, 1.7, 3.2], "RPBE": [-0.7, 1.4, 3.0], "range": [1.4, 1.1, 1.0], "range_without_RPBE": [1.4, 1.1, 1.0]}}}, "in_rev-vdW-DF2": {"apart": {"NHN*": "N to 1 Ti (×2)", "H*": "H to 1 Ti", "N2*": "N to 1 Ti"}, "along_the_path": {"before": {"eV_against_the_top_on_the_structures_mesh": -0.02, "parting_N2–H3_Å": 1.09, "bonded": "N to 1 Ti"}, "top": {"eV_against_the_top_on_the_structures_mesh": 0.0, "parting_N2–H3_Å": 1.1, "bonded": "N to 1 Ti"}, "after": {"eV_against_the_top_on_the_structures_mesh": -1.02, "parting_N2–H3_Å": 3.42, "bonded": "N to 1 Ti; H to 1 Ti"}}, "at_the_top": {"bonds_to_the_slab_Å": {"N1–Ti(s)": [1.99]}, "own_bonds_Å": {"N1–N2": 1.21, "N2–H3": 1.1}, "bader_charge_e": -0.52, "bader_charges_e": {"N1": -0.43, "N2": -0.29, "H3": 0.2}, "work_function_eV": {"clean": 3.17, "with_it": 3.89}, "d_band_centre_of_the_bonded_atoms_when_clean_eV": 0.79, "largest_move_of_a_slab_atom_Å": 0.2, "wavenumbers_cm-1": "100i 93 158 299 331 488 1255 1563 2241", "structure_Å": "N1 0.00 0.00 2.00; N2 0.85 -0.21 2.82; H3 1.85 -0.32 2.36; Ti(s) -0.39 0.08 0.05"}}, "run_times": ["a search for a fragment's poses with the learned potential PET-MAD (99 atoms): 217 s on 16 vCPUs (Intel Xeon).", "a search for a step's saddles with the learned potential PET-MAD (99 atoms): 1,204 s on 16 vCPUs (Intel Xeon).", "rev-vdW-DF2 search for a saddle and its ends in our DFT code, with the learned potential PET-MAD choosing the steps, 2 runs (99 atoms): 298 to 1,717 s each on 16 vCPUs (AMD EPYC).", "rev-vdW-DF2 relaxation of a slab in our DFT code (96 atoms): 72 s on 16 vCPUs (Intel Xeon).", "rev-vdW-DF2 single point on a slab in our DFT code, with a search for lower electronic states, 3 runs (96 to 99 atoms): 50 to 317 s each on 16 vCPUs (AMD EPYC, Intel Xeon).", "r²SCAN+rVV10 single point on a slab in our DFT code, with a search for lower electronic states, 2 runs (96 to 99 atoms): 131 to 273 s each on 16 vCPUs (AMD EPYC, Intel Xeon).", "optB88-vdW single point on a slab in our DFT code, with a search for lower electronic states, 2 runs (96 to 99 atoms): 42 to 105 s each on 16 vCPUs (AMD EPYC, Intel Xeon).", "RPBE single point on a slab in our DFT code, with a search for lower electronic states, 2 runs (96 to 99 atoms): 32 to 47 s each on 16 vCPUs (AMD EPYC, Intel Xeon).", "searches for saddles and their ends with a learned potential, and not DFT (99 atoms): 26 s on one shared H100.", "rev-vdW-DF2 force constants of an adsorbate by finite differences in our DFT code (99 atoms): 389 s on 16 vCPUs (Intel Xeon)."]}